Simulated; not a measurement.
{"formula": "TiRuPt", "space_group": "Amm2", "property": "orbital make-up of the electronic states", "method": {"name": "r²SCAN, with Löwdin's projections of the states", "program": "our DFT code", "known_error": "In our tests on 61 crystals, our DFT code and VASP agreed within 0.05 eV on a centre and 1 point on a share nine times in ten, but another choice of orbitals often changes a share by 10 to 60% of itself, and typically moves a centre by 0.1 eV, or by 0.3 for an early metal's d and 0.7 for a metal's p."}, "notes": ["Our DFT code projects the states on free atoms' orbitals, made orthogonal by Löwdin's method, and our own script averages over energy, so counts and shares are approximate.", "A shell's centre is the mean energy of the middle 80% of its filled states, over all its element's atoms, and its marks are the means around their 10% and 90% points. Its count includes its share of the bonds, so a formally empty shell has one too.", "Energies are from the Fermi level, and states are counted down to −12 eV, or −17 for Ti 3d. A shell may have gaps between its marks, so its centre is a mean and needn't be a level. Weight in a distant band can pull a mark far out, and the centre too.", "Densities of states are of both spins, and are converged to about 5%, except beside narrow peaks and in dips. Those at the Fermi level are averaged over about 0.1 eV, so beside a steep edge they take in its tail.", "The rest of the states lies in shells that aren't named, such as most elements' outer s, or in no orbital, as between the atoms. Most metals' empty p shells aren't projected on, so their neighbours' counts and shares take in part of that weight.", "These states are calculated without spin–orbit coupling, which would split Pt 5d."], "structure": {"cell": {"a": 3.725, "b": 3.958, "c": 11.933}, "sites": [["Ti", "2a", 0, 0, 0], ["Ti", "2a", 0, 0, 0.3086], ["Ru", "2b", 0.5, 0, 0.1549], ["Ru", "2b", 0.5, 0, 0.4902], ["Pt", "2a", 0, 0, 0.6544], ["Pt", "2b", 0.5, 0, 0.8239]], "relaxed_in": "r²SCAN", "starting_structure": "a calculated one from the Alexandria database"}, "values": {"filled_shells": {"Ti 3d": {"electrons_per_atom": 2.8, "centre_eV": -2.3, "lower_mark_eV": -5.3, "upper_mark_eV": -0.5}, "Ru 4d": {"electrons_per_atom": 7.4, "centre_eV": -2.34, "lower_mark_eV": -5.1, "upper_mark_eV": -0.5}, "Pt 5d": {"electrons_per_atom": 8.8, "centre_eV": -4.03, "lower_mark_eV": -5.7, "upper_mark_eV": -1.5}}, "states_at_the_fermi_level_per_eV_per_atom": 0.71, "mean_states_per_eV_per_atom_in_ranges_from_the_fermi_level": {"−1.5 to 0 eV": 1.1, "−0.3 to 0 eV": 0.91, "0 to 0.3 eV": 0.56, "0 to 1.5 eV": 0.62}, "shares_at_the_fermi_level_percent": {"Ru 4d": 44, "Ti 3d": 26, "Pt 5d": 16, "the rest": 14}, "states_at_the_fermi_level_per_eV_per_atom_of_its_element": {"Ti 3d": 0.55, "Ru 4d": 0.94, "Pt 5d": 0.34}}, "ground_state": {"method": "r²SCAN", "program": "our DFT code", "energy_above_hull_meV_per_atom": 74, "magnetic_order": "none"}, "notes_on_the_results": {"notes": ["Within 1.5 eV of the Fermi level the density of states, per eV and atom and averaged over about 0.1 eV, is highest (1.60) at −1.45 eV. It stays above half of that from −2.83 to −0.08 eV, which reaches beyond those 1.5 eV. Within 1.5 eV of the Fermi level it is lowest (0.35) at +0.60 eV."]}, "run_times": {"this_property": ["Our DFT code, r²SCAN single point with density of states (6 atoms, 10×10×10 k-mesh, 18×18×18 k-mesh for the density of states): 1.7 min on 16 vCPUs (Intel Xeon)."]}}